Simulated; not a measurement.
{"formula": "Zr5Co2Ga", "space_group": "I4/mcm", "property": "magnetic ground state among collinear orders", "method": {"name": "r²SCAN", "program": "dft", "known_error": "On metals of V to Ni other than oxides and halides in our tests, it told rightly whether a magnet has a net moment or is an antiferromagnet in 82 of 96, made strong magnets' net moments 14% too large on average, and gave moments to 13 of 22 that have no magnetic order. Its competing phases and elements may have used any of our builds. Put on one zero, their energies agreed within 0.13 meV per atom in nine of ten, but about one magnetic run in fifty ended in another state."}, "notes": ["The moments are spins alone, and a site's is that within a sphere whose radius is about 0.4 of its atom's shortest bond.", "r²SCAN puts the magnetic metals Cr, Fe and Co too low in energy beside many of their compounds, so one that has been made can seem unstable, most of all where that element is among its competing phases.", "Plain r²SCAN's moments in the antiferromagnetic metals that we tested were about right where the measured ones are large, but 1 to 2 μB too high where those are about 2 μB or less. Plain r²SCAN also gives moments, small or large, to many metals that have no magnetic order."], "caution": "Some of these results are doubtful; see the notes after them.", "values": {"magnetic_order": "antiferromagnetic", "kind_of_order_is_decided_in_this_method": true, "net_moment_μB_per_formula_unit": 0.0, "site_moments_μB": {"Co": [0.74, -0.74]}, "list_of_orders": [{"order": "the ground state's order (spins opposed in all of the Co–Co pairs at 2.61 Å, half at 4.00 Å, all at 5.65 Å and none at 6.31 Å)", "energy_meV_per_magnetic_atom": -5.9}, {"order": "spins opposed in all of the Co–Co pairs at 2.61 Å, half at 4.00 Å, all at 5.65 Å and all at 6.31 Å (0.6 μB on Co)", "energy_meV_per_magnetic_atom": -3.2}, {"order": "spins opposed in none of the Co–Co pairs at 2.61 Å, all at 4.00 Å, none at 5.65 Å and none at 6.31 Å (0.6 μB on Co)", "energy_meV_per_magnetic_atom": -2.9}, {"order": "spins opposed in all of the Co–Co pairs at 2.61 Å, half at 4.00 Å, none at 5.65 Å and half at 6.31 Å (0.5 μB on Co)", "energy_meV_per_magnetic_atom": -2.0}, {"order": "no moments", "energy_meV_per_magnetic_atom": 0}]}, "structure": {"cell": {"a": 7.222, "c": 11.565}, "sites": [["Zr", "4c", 0, 0, 0], ["Zr", "16l", 0.1584, 0.6584, 0.1405], ["Co", "8h", 0.3708, 0.8708, 0], ["Ga", "4a", 0, 0, 0.25]], "relaxed_in": "r²SCAN", "starting_structure": "a calculated one from the Alexandria database"}, "ground_state": {"method": "r²SCAN", "program": "dft", "energy_above_hull_meV_per_atom": 95}, "notes_on_the_results": {"notes": ["By their coarse meshes of k-points, the list's energies can be several meV off.", "Spins are opposed in all of the Co–Co pairs at 2.64 Å. The spins form (100) layers 1.9 Å apart, two up and two down. DFT often gives a metal weak moments that the real one lacks, so this one's may not be real.", "This is the lowest state found from ten collinear starts. The list's distances and energies, per Co, are from rougher runs with fewer k-points, on the structure relaxed from parallel spins. With the two compared states relaxed and with the full k-points, this state lies 8.2 meV per Co below the state without moments. The list leaves out further states, from −1.9 up."]}}